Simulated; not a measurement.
{"formula": "RbAg2Zn2Br7", "space_group": "R32", "property": "refractive index and optical absorption", "method": {"name": "r²SCAN+rVV10 by independent particles, moved to HSE06's gap, without excitons, local fields, phonons or spin–orbit coupling", "program": "dft", "known_error": "In our tests on 54 crystals with direct gaps over 1.2 eV, it missed the refractive index measured below the gap by 3% on average, while Abbe numbers were about a quarter too high, and absorption near the edge was often only half the measured."}, "notes": ["The onsets share the error of HSE06's gap. In our tests on 80 compounds of Cu or Ag, HSE06 missed the measured gap by 0.35 eV on average, and was usually too narrow.", "The remaining notes are on the crystal's structure and ground state.", "r²SCAN+rVV10 puts Cu's and Ag's filled d levels too high, so such a compound's gap is typically 1 to 2 eV too narrow, and can close."], "values": {"refractive_index_at_long_wavelengths": 1.66, "electronic_permittivity": 2.75, "refractive_index_at_589_nm": 1.69, "refractive_index_at_589_nm_by_polarisation": {"across c": 1.72, "along c": 1.63}, "birefringence_at_long_wavelengths": 0.077, "birefringence_at_589_nm": 0.089, "abbe_number": 25, "onset_of_direct_absorption_at_1_per_μm_eV": 4.01, "onset_above_band_gap_eV": 0.03, "onset_of_direct_absorption_at_10_per_μm_eV": 4.91, "direct_absorption_at_589_nm_per_μm": 0, "efficiency_of_an_ideal_solar_cell_0.5_μm_thick_by_direct_absorption_percent": 0.0}, "structure": {"cell": {"a": 7.154, "c": 33.818}, "sites": [["Rb", "3a", 0, 0, 0], ["Ag", "6c", 0, 0, 0.2542], ["Zn", "6c", 0, 0, 0.4282], ["Br", "3b", 0, 0, 0.5], ["Br", "18f", -0.0002, 0.3629, 0.2596]], "relaxed_in": "r²SCAN+rVV10", "starting_structure": "a calculated one from the Alexandria database"}, "ground_state": {"method": "r²SCAN+rVV10", "program": "dft", "energy_above_hull_meV_per_atom": 144, "magnetic_order": "none"}, "notes_on_the_results": {"notes": ["Every transition is moved up by 0.86 eV, which makes the least direct gap 3.98 eV, as in HSE06. That is also its band gap.", "The transition across r²SCAN+rVV10's least direct gap, at Γ, is allowed: its Kane energy 2|p|²/m is 3.20 eV, as a mean over polarisations (4.8 across c and 0.00 along c). That is summed over the 4 transitions within about 0.03 eV of the lowest.", "Some polarisation reaches 1 per μm at 4.00 eV, and at 4.94 eV all of them do, a spread of 0.95 eV. By axis, it is first reached at 4.00 eV across c and 4.94 eV along c.", "Up to 11 eV, the mean ε₂, smoothed by 0.1 eV, has peaks of 1.7 at 5.9 eV, 3.4 at 8.3 eV, 3.4 at 8.8 eV and 3.3 at 9.9 eV."]}, "run_times": {"this_property": ["HSE06 single point with band energies (12 atoms, 16 k-points, bands at 2 k-points): 36 s on 16 vCPUs (Intel Xeon).", "r²SCAN+rVV10 single point with independent-particle optics (12 atoms, 32 k-points, 143 bands, k·p interpolation between the k-points): 71 s on 4 vCPUs (Intel Xeon).", "r²SCAN+rVV10 single point with independent-particle optics (12 atoms, 32 k-points, 1 k-point for the optics, 33 empty bands): 83 s on 4 vCPUs (Intel Xeon).", "Together these used 20 vCPU-minutes."]}}